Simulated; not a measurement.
{"formula": "YSeS", "space_group": "Immm", "property": "dielectric response", "method": {"name": "r²SCAN perturbation theory, at 0 K", "program": "dft", "known_error": "In our tests against measurements, in r²SCAN, electronic permittivities of main-group and closed-shell compounds were typically 4% too high (65 crystals)."}, "notes": ["In our tests on crystals that have gaps under 1.5 eV and no Pb or Bi, the electronic permittivity was up to 40% off.", "The indices and the reflectance, at normal incidence, hold well below the gap and above the vibrations, and the polarisability is by Clausius and Mossotti's relation. A single permittivity is a mean over directions, and the single index and the reflectance follow from the mean electronic permittivity. The principal indices are listed lowest first, and the birefringence is their spread.", "Tensors have x along a and y in the plane of a and b, and a Born tensor is that of the atom at its site's listed position, with a row for each direction of the field.", "The listed frequencies are harmonic, at Γ and transverse, with each degenerate set given once, and a negative one is imaginary. Stability away from Γ wasn't calculated."], "caution": "Some of these results are doubtful; see the notes after them.", "values": {"static_permittivity": null, "electronic_permittivity": 7.09, "ionic_permittivity": null, "refractive_index": 2.66, "principal_refractive_indices": [2.522, 2.596, 2.859], "birefringence": 0.337, "reflectance_below_the_gap": 0.206, "electronic_polarisability_Å3_per_formula_unit": 11.5, "static_permittivity_tensor": null, "electronic_permittivity_tensor": [[6.74, 0, 0], [0, 8.18, 0], [0, 0, 6.36]], "born_charges_e": [{"site": "Y", "mean": 3.83, "tensor": [[4.49, 0, 0], [0, 3.27, 0], [0, 0, 3.73]]}, {"site": "Se", "mean": -1.3, "tensor": [[-1.91, 0, 0], [0, -0.4, 0], [0, 0, -1.58]]}, {"site": "S", "mean": -2.53, "tensor": [[-2.58, 0, 0], [0, -2.87, 0], [0, 0, -2.15]]}], "infrared_active_frequencies_cm-1": [86, 108, 126, 217, 240, 273], "permittivity_that_each_adds": null, "other_optical_frequencies_cm-1": [-96, 27, 102, 105, 175, 261, 263, 281, 284], "highest_polar_longitudinal_frequency_cm-1": 319}, "structure": {"cell": {"a": 4.036, "b": 5.431, "c": 13.13}, "sites": [["Y", "4i", 0, 0, 0.3449], ["Se", "4g", 0, 0.2801, 0], ["S", "4j", 0.5, 0, 0.2116]], "relaxed_in": "r²SCAN", "starting_structure": "a calculated one from the Alexandria database"}, "ground_state": {"method": "r²SCAN", "program": "dft", "energy_above_hull_meV_per_atom": 16, "magnetic_order": "none"}, "notes_on_the_results": {"notes": ["The least direct gap is only 1.06 eV in r²SCAN, whose gaps are usually too narrow, so the electronic permittivity and the figures that grow with it may be too large. In our tests r²SCAN's ε∞ was 7% above measurement in GaAs, but 29% in Cu₂O, whose band edge has d states.", "The static permittivity is too unsure to count as a result. A vibration at Γ is imaginary, at 96i cm⁻¹, so in r²SCAN the crystal would distort, unless zero-point motion or heat holds it. The ions' response holds only at a minimum. Moving the atoms along the vibration at 96i cm⁻¹ would lower the space group to C2/m. As calculated, the static permittivity would be 21.4 along a, 13.8 along b and 13.2 along c, with a mean of 16.1.", "The lowest optical vibration's kinetic energy is 100% Se, and the highest one's 97% S.", "The structure's symmetry forbids piezoelectricity.", "The remaining notes are on the crystal's structure and ground state.", "An estimate puts this formula's other structure higher. It rests on a stored DFT result in the DFT code's r²SCAN+rVV10, shifted by a fit to the scale of the DFT code's r²SCAN. Only the shift depends on a structure that a learned potential relaxed.", "At its size, the gap in r²SCAN is typically 20 to 40% too narrow, by our tests, and can be under half the real one."]}, "run_times": {"this_property": ["r²SCAN DFPT Γ-point phonons, permittivity and Born charges with their ground state (6 atoms, 200 k-points, 1,600-point k-mesh for the density and further k-points of its own for the field's response): 44 s on 16 vCPUs (AMD EPYC)."]}}